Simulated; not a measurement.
{"formula": "SnSb", "space_group": "Fm-3m", "property": "surface energy and work function", "of": {"face": "(1 1 0)", "termination": "SnSb, with SnSb at 2.16 Å beneath it as cut"}, "method": {"name": "r²SCAN+rVV10 on a slab", "program": "dft", "known_error": "In our r²SCAN tests, work functions were 0.2 eV too low on average and up to 0.7 (37 faces of 16 crystals), and five elements' mean surface energies within 21% of measurement; compounds' are untested."}, "notes": ["The surface stress is rough: in our test on one face of a metal, it went from 0.8 to 1.9 N/m with the mesh and the thickness.", "The cut breaks 15.2 Sn–Sb (3.05 Å) bonds per nm², for the two new faces together.", "The slab is bare and stoichiometric. A learned potential (PET-OMat) chose its cut and starting positions, from which r²SCAN+rVV10 relaxed it. A reconstruction may have been missed, and no other thickness was tried.", "The values leave out spin–orbit coupling.", "The remaining notes are on the crystal's structure and ground state.", "A real form can lie above another if it is made at high pressure or temperature. DFT can also misrank two forms, as r²SCAN puts rutile above anatase, and hcp Co above bcc."], "structure": {"cell": {"a": 6.104}, "sites": [["Sn", "4a", 0, 0, 0], ["Sb", "4b", 0.5, 0.5, 0.5]], "relaxed_in": "r²SCAN+rVV10", "starting_structure": "a calculated one from the Materials Project", "slab": {"atoms": 14, "thickness_A": 15.1, "surface_cell": {"a": 4.32, "b": 6.1, "gamma": 90.0}}}, "values": {"surface_energy_J_per_m2": 0.68, "work_function_eV": 4.55, "tensile_surface_stress_averaged_over_directions_N_per_m": 0.7, "outer_atoms_move_out_from_slab_middle_A": {"Sn": -0.22, "Sb": 0.11}}, "ground_state": {"method": "r²SCAN+rVV10", "program": "dft", "energy_above_hull_meV_per_atom": 6, "magnetic_order": "none"}, "notes_on_the_results": {"notes": ["Another cut of this face gives 0.65 J/m².", "The remaining notes are on the crystal's structure and ground state.", "The crystal lies 6 meV per atom above another structure of this formula, one built by analogy with a form of GeAs, in space group C2/m."]}, "run_times": {"this_property": ["The learned potential PET-OMat, first guess at the structure, which DFT may not use (2 atoms): 7 s on 4 vCPUs (AMD EPYC).", "The learned potential PET-OMat, screening and relaxations of candidate slabs, 3 runs (at most 112 atoms): from 21 s (1 face) to 52 s (8 faces) on 16 vCPUs, summing to 1.7 min.", "r²SCAN+rVV10 relaxation in a fixed cell, 5 runs (cell with vacuum): from 8 s (10 atoms, 81 k-points, 5 steps) to 57 s (28 atoms, 30 k-points, 7 steps) on 16 vCPUs (AMD EPYC), summing to 1.9 min.", "r²SCAN+rVV10 single point, 7 runs: from 17 s (2 atoms, 3,211 k-points) to 56 s (4 atoms, 1,976 k-points) on 4 vCPUs (AMD EPYC), summing to 3.6 min.", "r²SCAN+rVV10 single point, 3 runs (cell with vacuum): from 14 s (14 atoms, 117 k-points) to 36 s (28 atoms, 63 k-points) on 16 vCPUs (AMD EPYC), summing to 71 s.", "Together these used 92 vCPU-minutes.", "These runs were for 5 cuts of its faces together."]}}